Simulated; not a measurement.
{"formula": "CaI2", "space_group": "P-3m1", "property": "lattice thermal conductivity", "of": {"temperature_K": 300}, "method": {"name": "the phonons' Boltzmann equation with three-phonon, four-phonon and isotope scattering, and wave-like tunnelling between branches, on forces from r²SCAN+rVV10", "program": "The DFT code, phono3py 4.13 and FourPhonon 1.3, with our own scripts for the force constants", "known_error": "In our test of r²SCAN+rVV10 near 300 K on 14 crystals of layers or chains, and none of molecules, it was typically a factor of 1.4 from the measured value, and mostly too high."}, "notes": ["The conductivity is a mean over directions, for the perfect lattice as it is at 0 K, whether or not that survives to this temperature.", "The force constants were fitted to the forces in 96 randomly displaced supercells, with Born charges found by perturbation theory with r²SCAN.", "Across weak bonds the value is the least sure: in three layered crystals, other random supercells moved it by 11 to 24%, and the ratio of the best direction to the worst by up to 37%.", "The strongest bonds set the cubic forces' share, which says little of a loosely held atom.", "The carriers' medians are weighted by the heat that each mode carries, and that of the free path needn't be the product of the other two. These medians follow whichever modes still carry the heat, so more scattering can raise them.", "The carriers' speed along a direction is only its part that way, and the figures that name no direction are of the mean.", "Branches are counted from the lowest at each wavevector.", "The phonons' mesh has 5,733 wavevectors, and a listed mode's share of the heat is that of all its equivalent wavevectors together. The modes nearest Γ also stand for the longer waves that the mesh misses, so their shares, and those of the lowest frequencies, depend on the mesh. The four-phonon rates are sampled at random, so the lifetime and share of a mode that is scattered mostly that way can be far off.", "Tunnelling between branches is in the conductivity, and is left out of the shares of the heat and of the medians.", "The grains' walls are taken to scatter every phonon. The values by axis within one grain include tunnelling.", "Wavevectors q are in the reciprocal axes of the conventional cell.", "The values leave out spin–orbit coupling.", "The remaining notes are on the crystal's structure and ground state.", "The gap of a halide in r²SCAN+rVV10 is typically 25 to 35% too narrow, by our tests.", "With spin–orbit coupling a gap in r²SCAN+rVV10 is usually too narrow, so it needn't be nearer the real one than the gap without."], "caution": "Some of these results are doubtful; see the notes after them.", "values": {"conductivity_W_per_m_K": 2.3, "conductivity_by_axis_W_per_m_K": {"a": 3.0, "b": 3.0, "c": 0.71}, "isotopically_pure_conductivity_W_per_m_K": 2.3, "conductivity_in_100_nm_grains_W_per_m_K": 1.8, "conductivity_by_axis_within_one_100_nm_grain_W_per_m_K": {"a": 2.4, "b": 2.4, "c": 0.52}, "frequency_below_which_heat_is_carried_in_100_nm_grains_cm-1": {"50%": 42, "90%": 90}, "percent_of_heat_by_the_lowest_three_branches_in_100_nm_grains": 85, "lattice_thermal_diffusivity_mm2_per_s": 2.3, "isochoric_heat_capacity_MJ_per_m3_K": 1.0, "heat_carriers": {"median_free_path_nm": 18, "median_speed_km_per_s": 1.4, "median_lifetime_ps": 12, "percent_of_heat_capacity_that_carries_half_the_heat": 6.3}, "heat_carriers_along_the_best_direction": {"median_speed_km_per_s": 1.2, "median_lifetime_ps": 12, "percent_of_heat_capacity_that_carries_half_the_heat": 3.9}, "heat_carriers_along_the_worst_direction": {"median_speed_km_per_s": 0.82, "median_lifetime_ps": 19, "percent_of_heat_capacity_that_carries_half_the_heat": 0.8}, "frequency_below_which_heat_is_carried_cm-1": {"50%": 38, "90%": 78}, "percent_of_heat_by_frequency_cm-1": {"0 to 20": 19, "20 to 40": 35, "40 to 60": 27, "60 to 80": 10, "80 to 100": 1, "100 to 120": 0, "120 to 140": 0, "140 to 160": 0, "160 to 180": 3, "180 to 200": 3, "over 200": 2}, "percent_of_heat_by_branch": {"1": 20, "2": 36, "3": 32, "4": 1, "5": 2, "6": 0, "7 to 9": 8}, "modes_that_carry_the_most_heat": [{"branch": 3, "at": "q = (1/21, 0, 0)", "equivalent_wavevectors": 6, "frequency_cm-1": 12, "speed_km_per_s": 2.8, "lifetime_ps": 75, "percent_of_heat": 2.0}, {"branch": 3, "at": "q = (1/21, 0, 1/13)", "equivalent_wavevectors": 6, "frequency_cm-1": 12, "speed_km_per_s": 2.4, "lifetime_ps": 86, "percent_of_heat": 1.3}, {"branch": 2, "at": "q = (1/21, 0, 0)", "equivalent_wavevectors": 6, "frequency_cm-1": 7, "speed_km_per_s": 1.8, "lifetime_ps": 110, "percent_of_heat": 1.1}, {"branch": 1, "at": "q = (0, 1/21, 1/13)", "equivalent_wavevectors": 6, "frequency_cm-1": 7, "speed_km_per_s": 1.4, "lifetime_ps": 200, "percent_of_heat": 1.1}, {"branch": 3, "at": "q = (1/21, 1/21, 1/13)", "equivalent_wavevectors": 12, "frequency_cm-1": 21, "speed_km_per_s": 2.6, "lifetime_ps": 23, "percent_of_heat": 0.7}, {"branch": 3, "at": "q = (0, 0, 1/13)", "equivalent_wavevectors": 2, "frequency_cm-1": 8, "speed_km_per_s": 2.1, "lifetime_ps": 140, "percent_of_heat": 0.7}, {"branch": 3, "at": "q = (2/21, 1/21, 0)", "equivalent_wavevectors": 12, "frequency_cm-1": 30, "speed_km_per_s": 2.6, "lifetime_ps": 24, "percent_of_heat": 0.6}, {"branch": 2, "at": "q = (0, 1/21, 1/13)", "equivalent_wavevectors": 6, "frequency_cm-1": 8, "speed_km_per_s": 1.5, "lifetime_ps": 110, "percent_of_heat": 0.6}], "heat_capacity_weighted_anharmonic_linewidth_percent_of_frequency": 1.8, "cubic_forces_at_classical_thermal_displacements_percent_of_harmonic": 25, "four_phonon_percent_of_heat_carrying_phonons_scattering": 17, "tunnelling_percent_of_conductivity": 2}, "structure": {"cell": {"a": 4.468, "c": 6.975}, "sites": [["Ca", "1a", 0, 0, 0], ["I", "2d", "1/3", "2/3", 0.254]], "relaxed_in": "r²SCAN+rVV10", "starting_structure": "a calculated one from the Materials Project"}, "ground_state": {"method": "r²SCAN+rVV10", "program": "dft", "energy_above_hull_meV_per_atom": 0, "magnetic_order": "none"}, "notes_on_the_results": {"notes": ["The conductivity would be 25% higher without four-phonon scattering, and 8% lower in the relaxation-time approximation.", "Our own correction for the longest sound waves, which phono3py's mesh samples poorly, gives 4% of the conductivity.", "By the fitted force constants, the lowest optical mode at Γ is 72 cm⁻¹, moving the atoms mostly perpendicular to c, with 100% of its kinetic energy on I; and the lowest mode of the waves that double the cell, at A, is 19 cm⁻¹, moving the atoms mostly perpendicular to c, with 86% of its kinetic energy on I and 14% on Ca. Under 40 cm⁻¹ the fit can be off by tens of cm⁻¹, and can hide a weak instability. A mode can be low because its atoms are heavy, so these shares needn't show which atom is held most loosely.", "A separate calculation of its harmonic spectrum, by frozen waves, found no imaginary mode at its own wavevectors.", "The remaining notes are on the crystal's structure and ground state.", "Learned potentials relaxed some other structures of this formula and put them higher, and DFT didn't calculate them, so one may still be lower."]}, "run_times": {"this_property": ["Drawing of randomly displaced supercells: 1 s on 4 vCPUs (AMD EPYC).", "r²SCAN+rVV10 single point, 80 runs: from 10 s (21 atoms, 2 k-points) to 27 s (30 atoms, 4 k-points) on 4 vCPUs (AMD EPYC), summing to 24 min.", "r²SCAN+rVV10 single point, 20 runs: from 7 s (24 atoms, 2×2×2 k-mesh) to 13 s (30 atoms, 2×2×2 k-mesh) on 16 vCPUs (AMD EPYC), summing to 3.2 min.", "r²SCAN DFPT permittivity and Born charges with their ground state (3 atoms, 100 k-points, further k-points of its own for the field's response): 12 s on 4 vCPUs (AMD EPYC).", "phono3py and FourPhonon, phonon Boltzmann transport with three-phonon scattering and randomly sampled four-phonon processes, after a fit of force constants to given forces (3 atoms, 5,733 three-phonon q-points): 6.3 min on 16 vCPUs (AMD EPYC).", "Together these used 4.2 vCPU-hours."]}}